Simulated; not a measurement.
{"formula": "C6H14Cl5MoN2O2", "space_group": "P-1", "property": "effective masses", "method": {"name": "r²SCAN+rVV10 without spin–orbit coupling or phonons, as the bare bands' conductivity masses, averaged over each edge's carriers at 300 K", "program": "The DFT code and BoltzTraP2 26.3.1"}, "notes": ["A carrier's mass is the harmonic mean over directions.", "The distance to the next band is the least at one k-point, among the states within 0.1 eV of the edge.", "The moments are held in their order, which a real crystal may have lost at 300 K. Another order, even of nearly the same energy, can halve or double a heavy mass.", "Values are capped at 50 mₑ. A heavier mass is only rough, and the interpolation's noise can make it far too light.", "Coordinates of k are in the reciprocal axes of the conventional cell.", "The remaining notes are on the crystal's structure and ground state.", "Without a U, the gap in r²SCAN+rVV10 of a compound with moments on an open d shell can be several times too narrow.", "r²SCAN+rVV10 can choose the wrong magnetic order, or give one to a crystal that really has none."], "caution": "Some of these results are doubtful; see the notes after them.", "structure": {"cell": {"a": 8.692, "b": 8.903, "c": 11.248, "alpha": 96.73, "beta": 102.8, "gamma": 120.18}, "sites": [["N", "2i", 0.0187, 0.3224, 0.23], ["N", "2i", 0.4298, 0.248, 0.7747], ["H", "2i", 0.126, 0.5593, 0.3683], ["H", "2i", 0.0831, 0.6315, 0.6269], ["H", "2i", 0.0988, 0.7189, 0.9636], ["H", "2i", 0.0308, 0.1437, 0.107], ["H", "2i", 0.021, 0.5046, 0.8646], ["H", "2i", 0.1347, 0.3841, 0.4257], ["H", "2i", 0.2306, 0.7016, 0.8678], ["H", "2i", 0.2662, 0.9679, 0.698], ["H", "2i", 0.2805, 0.0501, 0.8568], ["H", "2i", 0.2672, 0.1522, 0.5877], ["H", "2i", 0.2981, 0.5945, 0.0982], ["H", "2i", 0.4803, 0.6416, 0.032], ["H", "2i", 0.4752, 0.0536, 0.8282], ["H", "2i", 0.4162, 0.4791, 0.1217], ["Mo", "2i", 0.2143, 0.9514, 0.2732], ["C", "2i", 0.0518, 0.4143, 0.3576], ["C", "2i", 0.0646, 0.2035, 0.2074], ["C", "2i", 0.0889, 0.6489, 0.8733], ["C", "2i", 0.357, 0.0661, 0.7896], ["C", "2i", 0.3695, 0.2696, 0.6673], ["C", "2i", 0.432, 0.6056, 0.1119], ["O", "2i", 0.1404, 0.1596, 0.2925], ["O", "2i", 0.2608, 0.7919, 0.2465], ["Cl", "2i", 0.0698, 0.8603, 0.4299], ["Cl", "2i", 0.0956, 0.2271, 0.8836], ["Cl", "2i", 0.3393, 0.0968, 0.1183], ["Cl", "2i", 0.4408, 0.4729, 0.6428], ["Cl", "2i", 0.4996, 0.1761, 0.4336]], "relaxed_in": "r²SCAN+rVV10", "starting_structure": "a measured one from the Crystallography Open Database"}, "values": {"electron_mass_mₑ": "over 50", "electron_masses_by_direction_mₑ": {"at 31° from the normal to the ac plane": "over 50", "at 14° from c": "over 50", "at 4° from [1−10]": "over 50"}, "electron_density_of_states_mass_mₑ": 19, "effective_density_of_conduction_states_at_300_K_per_cm3": 2.1e+21, "conduction_bottom_at": "zone-boundary point k = (0.5, 0, −0.5)", "distance_to_the_next_conduction_band_of_its_spin_eV": 0.11, "hole_mass_mₑ": "over 50", "hole_masses_by_direction_mₑ": {"at 14° from the normal to the bc plane": "over 50", "at 15° from b": "over 50", "at 16° from the normal to the ab plane": "over 50"}, "hole_density_of_states_mass_mₑ": 21, "effective_density_of_valence_states_at_300_K_per_cm3": 2.4e+21, "valence_top_at": "zone-boundary point k = (0, 0, 0.5)", "distance_to_the_next_valence_band_of_its_spin_eV": 1.2}, "ground_state": {"method": "r²SCAN+rVV10", "program": "dft", "energy_above_hull_meV_per_atom": 184, "magnetic_order": "antiferromagnetic", "kind_of_order_is_decided_in_this_method": false}, "notes_on_the_results": {"notes": ["The conduction band comes within 0.02 eV of its bottom at the zone-boundary point k = (0, 0.5, −0.5) too.", "Electrons, whose edge lies at the zone-boundary point k = (0.5, 0, −0.5): 240 mₑ at 31° from the normal to the ac plane, 520 at 14° from c and 1700 at 4° from [1−10], with a harmonic mean of 450. Their band comes within 0.02 eV of that edge at the zone-boundary point k = (0, 0.5, −0.5), where the gap counts as direct. Their density-of-states mass, with all bands and valleys, is 19.0 mₑ. At the edge's own wavevector, the next band of its spin lies 0.16 eV higher. Among the states within 0.1 eV of the edge, that vertical distance falls to about 0.11 eV.", "The valence band comes within 0.02 eV of its top at the zone-boundary point k = (0, 0.5, −0.5) too.", "Holes, whose edge lies at the zone-boundary point k = (0, 0, 0.5): 1100 mₑ at 14° from the normal to the bc plane, 2100 at 15° from b and 3800 at 16° from the normal to the ab plane, with a harmonic mean of 1800. Their band comes within 0.02 eV of that edge at the zone-boundary point k = (0, 0.5, −0.5), where the gap counts as direct. Their density-of-states mass, with all bands and valleys, is 20.7 mₑ. At the edge's own wavevector, the next band of its spin lies 1.20 eV lower. Among the states within 0.1 eV of the edge, that vertical distance is no smaller.", "HSE06 puts the conduction bottom at Γ, so the electrons' masses may differ from these.", "HSE06 puts the valence top at Γ, so the holes' masses may differ from these.", "The remaining notes are on the crystal's structure and ground state.", "The magnetic order is undecided, since the lowest states are too close to rank with confidence.", "The gap depends on the order: in r²SCAN+rVV10 and on the same k-points, another state, with a net moment of 1.0 μB per formula unit, has a gap that is 0.07 eV narrower."], "on_the_method": {"known_error": "We have no test on magnets or on crystals of molecules or on bands as narrow as its electrons' and holes', whose masses depend strongly on the functional, and whose real carriers often hop as small polarons."}}, "run_times": {"this_property": ["r²SCAN+rVV10 single point with band energies, 4 runs (60 atoms, 75 k-points, spin-polarised): from 82 s (bands at 40 k-points) to 7.3 min (bands at 320 k-points) on 16 vCPUs, summing to 16 min.", "BoltzTraP2, band interpolation and Boltzmann transport (60 atoms, 10 bands, 46 irreducible k-points): 3 s on 4 vCPUs (AMD EPYC).", "Together these used 4.3 vCPU-hours."]}}